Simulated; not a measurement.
{"formula": "SrCu2O3", "space_group": "Cmmm", "property": "a calculation that gave no result", "of": {"calculation": "a search for hops corrected by DFT", "settings": {"ion": "O", "by": "vacancy", "directions": 1}}, "method": {"name": "a search for hops corrected by DFT, for the crystal as relaxed in r²SCAN", "program": "UPET 0.3.1, and the DFT code"}, "notes": ["The remaining notes are on the crystal's structure and ground state.", "The measured crystal that matches it was made under high pressure, and may be only metastable at normal pressure.", "r²SCAN can choose the wrong magnetic order, or give one to a crystal that really has none."], "caution": "The crystal's structure or ground state is in some doubt; see the notes after the results.", "structure": {"cell": {"a": 3.92, "b": 11.526, "c": 3.504}, "sites": [["Sr", "2a", 0, 0, 0], ["Cu", "4j", 0, 0.3347, 0.5], ["O", "2c", 0.5, 0, 0.5], ["O", "4j", 0, 0.1703, 0.5]], "relaxed_in": "r²SCAN", "starting_structure": "a calculated one from the Materials Project"}, "ground_state": {"method": "r²SCAN", "program": "dft", "energy_above_hull_meV_per_atom": 8, "magnetic_order": "antiferromagnetic"}, "notes_on_the_results": {"notes": ["No barrier is given for O by vacancies, since DFT didn't settle the saddle in 10 steps from the learned potential's structure. The search ran in the learned potential PET-OMat, in a supercell of 96 atoms that repeats every 10.5 Å, with the crystal's lattice held. The vacancy is made by removing O²⁻, against a uniform background charge. As the potential relaxes it in this supercell, without DFT, the vacancy is lowest at O2. It is 1.14 eV higher at O1. Energies are counted from the vacancy's lowest form, and the potential's values, in the same supercell, are in brackets. Those values and all of the potential's other figures below come from structures that the potential relaxed and DFT didn't. The vacancy's hop calculated in r²SCAN is one from O2 to O2, of 3.50 Å along c, with its saddle at 0.18 eV (0.92). DFT's steps broke off before they had settled the saddle at 0.18 eV, so that energy is only the last step's, and is no result. The potential's own energies, on structures that it relaxed and DFT didn't, give 0.92 eV in this supercell. Taken as they stand, DFT's give a path along c at 0.18 eV. That figure comes from a run that broke down, so it is no result. In the supercell the potential has 0.92 eV for the saddle that limits its own easiest path, and on the same structures, with no atom moved, a second potential, MACE-MPA-0, has 0.72 eV.", "The remaining notes are on the crystal's structure and ground state.", "The crystal's relaxation began in space group Pmmn with 12 atoms in the primitive cell, and ended within 0.03 Å of the higher symmetry of space group Cmmm.", "Without a U, the gap in r²SCAN of a compound with moments on an open d shell can be several times too narrow."]}, "run_times": {"this_calculation": ["The learned potential PET-OMat, relaxations and nudged elastic bands for a vacancy's hops, then single points of the smaller cell in MACE-MPA-0 (95 atoms, at least 9 paths, minima and saddles relaxed again with 287 atoms): 33 min on 16 vCPUs (AMD EPYC).", "The learned potential PET-OMat, finite-difference Hessian to precondition DFT's steps, 2 runs (95 atoms): 60 to 98 s each on 4 vCPUs.", "r²SCAN single point, 14 runs (95 atoms, 1 k-point, spin-polarised, charged cell): 23 to 41 s each on 16 vCPUs (AMD EPYC), summing to 7.0 min.", "Together these used 11 vCPU-hours."]}}